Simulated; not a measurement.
{"formula": "TaFe2", "space_group": "P6_3/mmc", "property": "phonon-limited electrical resistivity", "method": {"name": "An attempt at harmonic phonons and their coupling to each spin's electrons by linear response in PBEsol, without spin–orbit coupling, and then at the Boltzmann equation with the spins held as they came out, whose result our own script scales to the converged plasma energies", "program": "dft"}, "notes": ["Its metals are perfectly ordered here, and a real alloy of them may not be. The resistivity is the ordered model's. Scattering by disorder is left out, and can far outweigh the phonons', so the disordered alloy's may be many times higher.", "Magnons and disorder of the spins are left out. They add to the resistivity and mix the two spins' currents, the more so the nearer the ordering temperature is, which isn't calculated here. Spin–orbit coupling, which mixes the spins, is left out too, and may matter with Ta.", "These numbers are for spins that are held in order, which can itself make directions differ. If the real crystal orders only below 300 K, or not at all, then at 300 K its current isn't polarised, and any disordered moments may scatter more than the phonons do.", "It's in PBEsol since we don't run r²SCAN's linear response on magnets.", "The remaining notes are on the crystal's structure and ground state.", "r²SCAN can give a metal moments that are too large, or that the real one lacks, and can choose the wrong order."], "caution": "Some of these results are doubtful; see the notes after them.", "structure": {"cell": {"a": 4.863, "c": 7.907}, "sites": [["Ta", "4f", "1/3", "2/3", 0.0578], ["Fe", "2a", 0, 0, 0], ["Fe", "6h", 0.8307, 0.6614, 0.25]], "relaxed_in": "r²SCAN", "starting_structure": "a calculated one from the Materials Project"}, "values": {"resistivity_300K_microohm_cm": null}, "measured": ["The measured resistivity is 100 μΩ cm, of which about 20 μΩ cm is residual, at room temperature, by a four-terminal ac technique, on a polycrystal (Brando et al., arXiv:1606.09416, 2016).", "A measured resistivity includes scattering by defects, and in a magnet by spins."], "ground_state": {"method": "r²SCAN", "program": "dft", "energy_above_hull_meV_per_atom": 0, "magnetic_order": "ferromagnetic"}, "notes_on_the_results": {"notes": ["No value is given. PBEsol loses or turns 90% of its moments, so the response would be of another state than the ground state's. Either state may be the real one.", "The run's numbers follow all the same. They may be far off.", "The DFT code relaxed the crystal again in PBEsol, starting from the ground state's magnetic order, where its volume is 8.6% smaller. The moments within its atoms' spheres are 73% below the ground state's, and its net moment is 0.41 μB per formula unit, against the ground state's 4.31. Linear response gave its harmonic phonons and their coupling to each spin's electrons, on a mesh that stands for a supercell 14 Å wide.", "With the spins held as they came out, the Boltzmann equation gives a perfect crystal 69.2 μΩ cm from phonons at 300 K, as the inverse of its mean conductivity. It is 76.1 in the plane of a and b, and 58.6 along c. The mean free path, weighted by the current, is 2.33 nm. That is so short that a real crystal's resistivity would begin to saturate.", "Carriers, in PBEsol: those of the majority spin have a plasma energy of 1.98 eV and 0.44 states per eV per atom, with λ = 0.44 and λ_tr = 0.46. Those of the minority have a plasma energy of 2.09 eV and 0.46 states per eV per atom, with λ = 0.56 and λ_tr = 0.55. λ_tr counts each collision by how much it turns the current.", "By Ziman's formula, each spin's conductivity goes as its plasma energy squared over λ_tr. If only phonons scatter, and no collision flips a spin, the current's spin polarisation is then +4% in the mean over directions, and runs from −2% to +13% with the direction.", "By Drude's formula, the resistivity is scaled from the plasma energies on the Fermi surface's mesh to the converged ones. On half as many points along each axis of that mesh, it differs by up to 3%. For any spin that carries much of the current, the full mesh's density of states is within 3% of the converged one. The phonons' own mesh wasn't refined. At q = (0.5, 0, 0) and q = (0.5, 0, 0.5) in the reciprocal axes of the cell that is given, where a distortion would double the primitive cell, the phonons are merely interpolated, so an instability there could be missed."], "on_the_method": {"known_error": "It leaves out magnons and disorder of the spins, and in our tests it gave 0.24 to 0.79 times the measured resistivities of seven magnets that are ordered at 300 K, and Fe's current a polarisation of 21%, against 77% measured in a film (arXiv:2412.20531). Those runs had passed the checks that this one failed."}}, "run_times": {"this_property": ["PBEsol single point, 2 runs (12 atoms, spin-polarised): 8 s (75 k-points) and 45 s (847 k-points) on 4 vCPUs (Intel Xeon).", "PBEsol relaxation (12 atoms, 320 k-points, spin-polarised, 9 steps): 96 s on 16 vCPUs (AMD EPYC).", "PBEsol DFPT electron–phonon coupling with its ground state and Boltzmann resistivity (12 atoms, 144 k-points, 18-point q-mesh, 3,888-point fine k- and q-mesh, spin-polarised): 52 min on 60 vCPUs (Intel Xeon).", "Together these used 52 vCPU-hours."]}}